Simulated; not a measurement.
{"formula": "KZn2(BO3)Cl2", "space_group": "R32", "property": "point defect", "of": {"defect": "Li on Zn's site"}, "method": {"name": "r²SCAN supercell at one k-point, searched from several starting structures in PBEsol, corrected for its size, and set against HSE06's band edges", "program": "VASP 6.6.1, with our DFT code for the band edges and the permittivity, and pydefect 0.10.1 for the correction", "known_error": "Twenty-four acceptors' levels were 0.26 eV from measured ones on average, and mostly too deep, and localised holes were up to 0.8 eV too deep; formation energies were 0.5 eV off for Schottky and Frenkel pairs, nearly all in halides, and a like calculation of neutral oxygen vacancies was 0.8 eV off."}, "notes": ["Charges from +1 to −1 were calculated, in a supercell of 54 atoms whose images lie 9.9 Å apart. There, at one mean-value k-point, away from Γ, VASP relaxed nine defect structures with PBEsol, and then, with r²SCAN, the best at each charge that the defect held. A relaxation stops, often at its first step in the second functional, once it is predicted to gain under 4 meV more in the first or 8 meV in the second, and that gain is counted. One that runs out of steps may have up to 50 meV left. The size correction (after Kumagai and Oba) uses a static permittivity of 4.6 to 5.6 by axis.", "The remaining notes are on the crystal's structure and ground state.", "The gap in r²SCAN is typically 20 to 30% too narrow, by our tests."], "caution": "Some of these results are doubtful; see the notes after them.", "values": {"host_band_gap_eV": 5.59, "stable_charges": [0, -1], "further_charges_may_be_stable": true, "transition_levels": [{"charges": "0/-1", "above_valence_band_eV": 1.71, "below_conduction_band_eV": 3.88, "kind": "hole localised at the defect"}], "formation_energy_with_fermi_level_at_valence_band_top_eV": {"0": 1.56, "-1": 3.27}, "formation_energy_with_fermi_level_in_mid_gap_eV": 0.48, "growth_for_these_energies": {"favours_the_defect": "most", "chemical_potentials_from_elements_at_0_K_eV": {"Li": -2.91, "Zn": -2.09}, "in_equilibrium_with": ["Cl₂ gas at 1000 K and 1 bar", "solid KCl from the Materials Project", "solid LiZnBO₃ from OQMD"]}, "unpaired_electrons": {"0": 1, "-1": 0}, "capture_of_a_carrier": {"charge_before": 0, "captures": "electron", "zero_phonon_line_eV": 3.88, "relaxation_energy_eV": 1.89, "mean_phonon_energy_meV": 52, "huang_rhys_factor": null, "classical_barrier_to_nonradiative_capture_eV": 0.53, "emission_peak_if_radiative_eV": 1.99, "emission_width_at_300_K_eV": 0.84}}, "structure": {"cell": {"a": 4.948, "c": 26.383}, "sites": [["K", "3a", 0, 0, 0], ["Zn", "6c", 0, 0, 0.1944], ["B", "3b", 0, 0, 0.5], ["O", "9e", 0.2774, 0, 0.5], ["Cl", "6c", 0, 0, 0.2798]], "relaxed_in": "r²SCAN", "starting_structure": "a calculated one from the Materials Project"}, "ground_state": {"method": "r²SCAN", "program": "our DFT code", "energy_above_hull_meV_per_atom": 0, "magnetic_order": "none"}, "notes_on_the_results": {"notes": ["Aligned by the mean electrostatic potential, HSE06's valence-band top lies 0.91 eV below r²SCAN's, and its conduction-band bottom 0.34 eV above r²SCAN's, whose gap is 4.34 eV with the supercell's settings. Unless it is said below, a deep level stays put while those edges move, so its depth changes by that edge's shift.", "At the level (0/−1) the hole is localised on and around one Cl (one with 3 K and 1 Li neighbours). Its energy is taken from the orbital that it empties, in the distorted cell with that orbital filled, since r²SCAN would spread it out, and moves with the valence-band top from r²SCAN to HSE06. It isn't known whether the defect can turn positive, since no starting structure put a second hole into the first one's distortion.", "At a charge of −1, it has 3 O at 1.91 Å and 1 Cl at 2.36 Å, where Zn had 3 O at 1.95 Å and 1 Cl at 2.25 Å. At a charge of 0 the defect has the localised hole. 58% of its orbital is on one Cl, with 31% on one O nearby. The Cl's bond to Li, of 2.36 Å, lengthens by 0.06 Å, and its 3 bonds to K, of 3.11 Å, lengthen by between 0.07 and 1.21 Å. The Cl moves 1.09 Å relative to those neighbours. Of the atoms that hold it, one Cl and one O close from 3.55 to 2.49 Å.", "At a charge of 0 the defect can capture an electron from the conduction-band bottom, which frees 3.88 eV. The atoms then move, by 8.7 amu^½ Å in mass-weighted distance, and give 1.89 eV to phonons, so the emission peaks at 1.99 eV. Of that relaxation, 0.38 eV is the correction for the cell's size, mostly for the ions' polarisation beyond it. The motion and its forces are only those within the cell. By the forces that set off that motion, the phonons' mean energy is 52 meV, and so the Huang–Rhys factor is 36. That makes the band 0.74 eV wide at half its height in the cold, and 0.84 eV at 300 K. The two states' parabolas cross 0.53 eV up, which is the classical barrier to capture without light. Any error in HSE06's gap passes into these energies. Stiff modes rule the phonons' mean energy, and far softer ones the atoms' motion, so that Huang–Rhys factor can't be trusted. In our tests in GaN, this method's emission peaks were 0.15 to 0.9 eV too low.", "By this method a hole also traps itself in the perfect crystal, by 0.42 eV, so no more than the rest of its depth binds it to the defect.", "Cl₂ and O₂ are taken as no richer than at 1000 K and 1 bar, and all else is at 0 K. With the Fermi level less than 2.32 eV below the conduction-band bottom its energy is below zero, so it would form until it had pushed the Fermi level back.", "Only the nearest neighbours are listed, so longer bonds may be left out. HSE06 often makes so wide a gap too narrow, by a few tenths of an eV or, in the widest, by over 2 eV, so levels may lie further from one edge or both than is given, and one just inside the true gap may be missed. The edges' error also passes into the formation energies of charged states, and of those with a shallow or localised carrier."]}, "run_times": {"this_property": ["Our DFT code, r²SCAN single point (9 atoms, 50 k-points): 5 s on 4 vCPUs (AMD EPYC).", "Our DFT code, HSE06 single point with band energies (9 atoms, 32 k-points, bands at 1 k-point): 23 s on 16 vCPUs (AMD EPYC).", "Our DFT code, r²SCAN single point with band energies (9 atoms, 108 k-points, bands at 4 k-points): 5 s on 4 vCPUs (AMD EPYC).", "Our DFT code, r²SCAN DFPT Γ-point phonons, permittivity and Born charges with their ground state (9 atoms, 50 k-points, further k-points of its own for the field's response): 16 s on 16 vCPUs (AMD EPYC).", "pydefect, finite-size charge corrections, 18 runs: 2 to 5 s each on 4 vCPUs, summing to 50 s.", "Its runs, timed or not, include those on the perfect crystal, and any on an element, but not those behind its hull of competing phases."]}}